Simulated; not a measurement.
{"formula": "LaPt2Zn", "space_group": "Pmmn", "property": "orbital make-up of the electronic states", "method": {"name": "r²SCAN, with Löwdin's projections of the states", "program": "our DFT code", "known_error": "In our tests on 61 crystals, our DFT code and VASP agreed within 0.05 eV on a centre and 1 point on a share nine times in ten, but another choice of orbitals often changes a share by 10 to 60% of itself, and typically moves a centre by 0.1 eV, or by 0.3 for an early metal's d and 0.7 for a metal's p."}, "notes": ["Our DFT code projects the states on free atoms' orbitals, made orthogonal by Löwdin's method, and our own script averages over energy, so counts and shares are approximate.", "A shell's centre is the mean energy of the middle 80% of its filled states, over all its element's atoms, and its marks are the means around their 10% and 90% points. Its count includes its share of the bonds, so a formally empty shell has one too.", "In our tests against measurement (in arXiv:1505.05245 and arXiv:2007.11150), r²SCAN put the d states of Zn and Cd 1.6 to 3.2 eV too high.", "Energies are from the Fermi level, and states are counted down to −12 eV, or −17 for La 5d and Zn 3d. A shell may have gaps between its marks, so its centre is a mean and needn't be a level. Weight in a distant band can pull a mark far out, and the centre too.", "Densities of states are of both spins, and are converged to about 5%, except beside narrow peaks and in dips. Those at the Fermi level are averaged over about 0.1 eV, so beside a steep edge they take in its tail.", "The d shell of La is wide enough to take in part of the neighbours' states, so its weight in the filled states and at the Fermi level can be too high.", "The f shell of La is empty in the free atom, so its count is mixed in from other states, and its weight in the filled states and at the Fermi level depends much on the projection.", "These states are calculated without spin–orbit coupling, which would split Pt 5d."], "caution": "Some of these results are doubtful; see the notes after them.", "structure": {"origin_choice": 2, "cell": {"a": 4.359, "b": 6.813, "c": 5.588}, "sites": [["La", "2a", 0.25, 0.25, 0.152], ["Pt", "4e", 0.25, 0.0448, 0.6556], ["Zn", "2b", 0.25, 0.75, 0.3506]], "relaxed_in": "r²SCAN", "starting_structure": "a calculated one from the Alexandria database"}, "values": {"filled_shells": {"La 5d": {"electrons_per_atom": 2.1, "centre_eV": -2.91, "lower_mark_eV": -5.9, "upper_mark_eV": -0.6}, "La 4f": {"electrons_per_atom": 0.2, "centre_eV": -2.35, "lower_mark_eV": -4.6, "upper_mark_eV": -0.4}, "Pt 5d": {"electrons_per_atom": 9.1, "centre_eV": -3.21, "lower_mark_eV": -5.1, "upper_mark_eV": -1.7}, "Zn 3d": {"electrons_per_atom": 10.0, "centre_eV": -7.37, "lower_mark_eV": -7.6, "upper_mark_eV": -6.5}}, "states_at_the_fermi_level_per_eV_per_atom": 0.35, "mean_states_per_eV_per_atom_in_ranges_from_the_fermi_level": {"−1.5 to 0 eV": 0.42, "−0.3 to 0 eV": 0.32, "0 to 0.3 eV": 0.4, "0 to 1.5 eV": 0.59}, "shares_at_the_fermi_level_percent": {"La 5d": 33, "Pt 5d": 21, "La 4f": 4, "Zn 3d": 1, "the rest": 42}, "states_at_the_fermi_level_per_eV_per_atom_of_its_element": {"La 5d": 0.46, "La 4f": 0.059, "Pt 5d": 0.15, "Zn 3d": 0.009}}, "ground_state": {"method": "r²SCAN", "program": "our DFT code", "energy_above_hull_meV_per_atom": 50, "magnetic_order": "none"}, "notes_on_the_results": {"notes": ["Within 1.5 eV of the Fermi level the density of states, per eV and atom and averaged over about 0.1 eV, is highest (1.05) at the lower end of that range. Within 1.5 eV of the Fermi level it is lowest (0.25) at −0.35 eV.", "The rest of the states lies in shells that aren't named, such as most elements' outer s, or in no orbital, as between the atoms. At the Fermi level it is so large that the named shells are a poor description. Most metals' empty p shells aren't projected on, so their neighbours' counts and shares take in part of that weight.", "The remaining notes are on the crystal's structure and ground state.", "Another structure of this formula, one from Alexandria in space group R-3m, lies 26 meV per atom below the crystal."]}, "run_times": {"this_property": ["Our DFT code, r²SCAN single point with density of states (8 atoms, 280 k-points, 1,800-point k-mesh for the density of states): 45 s on 16 vCPUs (Intel Xeon)."]}}